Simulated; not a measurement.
{"formula": "K2ReCl5F", "space_group": "I4mm", "property": "magnetic ground state among collinear orders", "method": {"name": "r²SCAN+rVV10", "program": "dft", "known_error": "On insulators without a U in our tests, it told rightly whether a magnet has a net moment or is an antiferromagnet in 124 of 135, missed measured ordered moments by 0.4 μB on average, and gave an order to 9 of 22 that really have none. Its competing phases and elements may have used any of our builds. Put on one zero, their energies agreed within 0.13 meV per atom in nine of ten, but about one magnetic run in fifty ended in another state."}, "notes": ["The moments are spins alone, and a site's is that within a sphere whose radius is about 0.4 of its atom's shortest bond. That holds only a third to three quarters of a 4d or 5d ion's spin.", "A label such as Cl1 counts that element's sites, in the structure's order.", "The values with spin–orbit coupling rest on a further run, with no atom moved and the spins started along c. All the others leave it out.", "Without a U, the gap in r²SCAN+rVV10 of a compound with moments on an open d shell can be several times too narrow.", "The magnetic orders were compared without spin–orbit coupling, which is strong on Re, and can change which is lowest."], "caution": "Some of these results are doubtful; see the notes after them.", "values": {"magnetic_order": "antiferromagnetic", "kind_of_order_is_decided_in_this_method": true, "net_moment_μB_per_formula_unit": 0.0, "site_moments_μB": {"Re": [1.34, -1.34], "Cl1": [0.06, -0.06], "Cl2": [0.04, -0.04], "F": [0.1, -0.1]}, "with_spin_orbit": {"sizes_of_spin_moments_μB": {"Re": 1.31}}, "without_it_on_the_same_k_points": {"sizes_of_spin_moments_μB": {"Re": 1.34}}, "list_of_orders": [{"order": "the ground state's order (spins opposed in half of the Re–Re pairs at 6.75 Å and all at 6.87 Å)", "energy_meV_per_magnetic_atom": -14.1}, {"order": "spins opposed in all of the Re–Re pairs at 6.75 Å and none at 6.87 Å", "energy_meV_per_magnetic_atom": -10.2}, {"order": "spins opposed in half of the Re–Re pairs at 6.75 Å and half at 6.87 Å", "energy_meV_per_magnetic_atom": -9.7}, {"order": "parallel spins", "energy_meV_per_magnetic_atom": 0}]}, "structure": {"cell": {"a": 6.869, "c": 9.364}, "sites": [["K", "4b", 0, 0.5, 0], ["Re", "2a", 0, 0, 0.2496], ["Cl", "2a", 0, 0, -0.0002], ["Cl", "8c", 0.2429, 0.2429, 0.251], ["F", "2a", 0, 0, 0.4581]], "relaxed_in": "r²SCAN+rVV10", "starting_structure": "a calculated one from the Alexandria database"}, "ground_state": {"method": "r²SCAN+rVV10", "program": "dft", "energy_above_hull_meV_per_atom": 25}, "notes_on_the_results": {"notes": ["By their coarse meshes of k-points, the list's energies can be several meV off.", "Spins are opposed in half of the Re–Re pairs at 6.75 Å and in all at 6.87 Å. The spins form alternating (110) layers, 4.9 Å apart. With its spins parallel, the net moment is 3.00 μB per formula unit, which counts the spin outside the spheres too.", "This is the lowest state found from five collinear starts. The list's distances and energies, per Re, are from rougher runs with fewer k-points, on the structure relaxed from parallel spins. With the full k-points, and relaxed only where that promised a gain, this state lies 14.0 meV per Re below parallel spins. Relaxing this order promised next to no gain, so its structure is the one to which the parallel start relaxed. The list leaves out the state without moments, which lies at +1379."]}}